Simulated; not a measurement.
{"formula": "Na3CrNp2N6", "space_group": "C2/m", "property": "electric field gradients and quadrupole couplings", "method": {"name": "r²SCAN", "program": "dft", "known_error": "In our tests on 74 crystals, none a known magnet or with a U, 83 quadrupole couplings lay typically 10% from the measured ones, but small ones can be far off, and in four salts with nearly degenerate d orbitals Fe's Mössbauer splittings were mostly 1.6 to 3 times too large."}, "notes": ["The gradients are for atoms at rest. Vzz is the tensor's principal value of largest size. A coupling is the size of eQVzz/h, for the isotope's tabulated quadrupole moment Q (Stone, IAEA, INDC(NDS)-0833, 2021). A site's number counts its element's sites in the structure's order.", "Spin–orbit coupling is left out, which can move the gradients at and beside Np. In our tests it moved some heavy elements' by next to nothing, and Bi's in Bi₂Se₃ by over half.", "The gradients are those of the magnetic state, whose order, uneven filling of the orbitals or slight distortion can give a site a gradient or an asymmetry that the structure's symmetry forbids. Where it makes a site's atoms differ, the largest is given. An NQR line leaves out the hyperfine field of that order, which would split it.", "The remaining notes are on the crystal's structure and ground state.", "A partly filled 5f shell has several states in r²SCAN, and a calculation can end in one that is up to 0.1 eV per atom above the lowest, with another gap and another ranking of the magnetic orders.", "The ground state's moments on neptunium are the spins alone, without the orbital moments that spin–orbit coupling brings. The real moments on neptunium, and their order, may be quite different, or they may vanish.", "r²SCAN puts the filled 5f levels of neptunium too high and the empty ones too low, so the real gap may be much wider than r²SCAN's.", "r²SCAN can choose the wrong magnetic order, or give one to a crystal that really has none."], "caution": "Some of these results are doubtful; see the notes after them.", "structure": {"cell": {"a": 5.678, "b": 9.885, "c": 5.894, "beta": 108.32}, "sites": [["Na", "2a", 0, 0, 0], ["Na", "4g", 0, 0.3418, 0], ["Cr", "2d", 0, 0.5, 0.5], ["Np", "4h", 0, 0.1665, 0.5], ["N", "4i", 0.2298, 0, 0.6876], ["N", "8j", 0.2293, 0.3341, 0.6875]], "relaxed_in": "r²SCAN", "starting_structure": "a calculated one from the Alexandria database"}, "values": {"sites": {"Na1": {"Vzz_1e21_V_per_m2": -0.85, "asymmetry": 0.0, "Vzz_axis": "at 47° to its shortest bond (to N)", "isotope": "23Na", "quadrupole_coupling_size_MHz": 2.14, "highest_NQR_line_MHz": 1.07}, "Na2": {"Vzz_1e21_V_per_m2": -0.88, "asymmetry": 0.16, "Vzz_axis": "at 48° to its shortest bond (to N)", "isotope": "23Na", "quadrupole_coupling_size_MHz": 2.21, "highest_NQR_line_MHz": 1.11}, "Cr": {"Vzz_1e21_V_per_m2": -1.78, "asymmetry": 0.26, "isotope": "53Cr", "quadrupole_coupling_size_MHz": 6.46, "highest_NQR_line_MHz": 3.27}, "Np": {"Vzz_1e21_V_per_m2": null}, "N1": {"Vzz_1e21_V_per_m2": 1.17, "asymmetry": 0.99, "isotope": "14N", "quadrupole_coupling_size_MHz": 0.578, "highest_NQR_line_MHz": 0.577}, "N2": {"Vzz_1e21_V_per_m2": 1.28, "asymmetry": 0.96, "isotope": "14N", "quadrupole_coupling_size_MHz": 0.632, "highest_NQR_line_MHz": 0.625}}}, "ground_state": {"method": "r²SCAN", "program": "dft", "energy_above_hull_meV_per_atom": 40, "magnetic_order": "ferromagnetic", "kind_of_order_is_decided_in_this_method": false}, "notes_on_the_results": {"notes": ["In 10²¹ V/m², Vzz comes out as +64.0 (asymmetry 0.05) at Np. That isn't given as a value, since the f shell may be partly filled, and this calculation can't be relied on for which of its orbitals are filled.", "Where the asymmetry is near 1, Vzz's sign and axis say little.", "The remaining notes are on the crystal's structure and ground state.", "The magnetic order is undecided, since the lowest states are too close to rank with confidence.", "The gap depends on the order: in r²SCAN and on the same k-points, another state, with opposed spins and no net moment, has a gap that is 0.09 eV wider."]}, "run_times": {"this_property": ["r²SCAN single point with electric field gradients (12 atoms, 294 k-points, spin-polarised): 32 s on 16 vCPUs (Intel Xeon)."]}}